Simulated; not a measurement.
{"series": "Capture at the levels of N_O–v_O in crystalline InGaZnO₄, with Ga and Zn ordered in rows", "what_changes": "the charge", "about": "These values are gathered from the members' own records, and the series may have further members that aren't given here. A pair of members is compared in the methods that have both. The methods disagree on it if two put it in opposite orders, each by more than any stated margin, and it's otherwise too close to tell if one is within that margin. Signs are counted likewise. A percentage is null where the mean size is within the margin. Agreement between methods doesn't show that they're right.", "quantities": [{"quantity": "the level above the valence band, in eV", "methods_and_checks": ["DFT, in supercells of 120 to 224 sites, with the screened hybrid HSE06, r²SCAN with 1/ε∞ of exact exchange (DD-r²SCAN), the middle-range hybrid HISS and plain r²SCAN. Each has its own band edges and its own curves, along the line between the two charges' minima. A small v is a vacancy. HSE06's levels passed their lab check, missing 55 measured ones, mostly in Si, Ge and GaN, by 0.13 eV on average (10% of the gap), while HISS's and r²SCAN's failed it. HSE06's differences within a host missed by 0.14 eV, nearly their own mean size, its only three in oxides were about 0.4 eV too shallow, and no gate oxide or silicon nitride was checked."], "members": [{"member": "(+3/+2)", "note": "It lies on site 3 of O's 4 kinds (2 Ga and 2 Zn at a mean 2.03 Å in the crystal) and site 4 of O's 4 kinds (3 In and 1 Zn at a mean 2.12 Å in the crystal). +3 is never the stable charge. Its own record has further notes. Its +3 is a form that was reached from a neighbouring charge, 0.27 eV (9% of the gap) under the search's, and other members may have such a form uncounted. It's outside the gap in r²SCAN.", "HSE06": 0.72, "r²SCAN": -0.47}, {"member": "(0/-1)", "note": "It lies on site 1 of O's 4 kinds (2 Ga and 2 Zn at a mean 1.99 Å in the crystal) and site 3 of O's 4 kinds (2 Ga and 2 Zn at a mean 2.03 Å in the crystal). 0 is never the stable charge. It's outside the gap in r²SCAN.", "HSE06": 2.79, "DD-r²SCAN": 3.49, "HISS": 3.5, "r²SCAN": 1.84}], "agreement": {"margin": 0.03, "all methods": {"on_each_pair's_order": {"disagree": 0}}, "r²SCAN against HSE06": {"on_each_pair's_order": {"disagree": 0}, "mean_difference": -1.07, "mean_absolute_difference_as_percent_of_the_mean_size": 61.0, "mean_absolute_difference_in_changes_between_members_as_percent_of_their_mean_size": 11.6}}}, {"quantity": "the mean of the two charges' relaxation energies, in eV", "methods_and_checks": ["DFT, in supercells of 120 to 224 sites, with the screened hybrid HSE06, r²SCAN with 1/ε∞ of exact exchange (DD-r²SCAN), the middle-range hybrid HISS and plain r²SCAN. Each has its own band edges and its own curves, along the line between the two charges' minima. A small v is a vacancy. These missed their lab check: 20 in HSE06, mostly in GaN, were too large by 0.17 eV on average (53% of their mean), as an offset and not a factor, though changes within a host were good to 28%."], "members": [{"member": "(+3/+2)", "note": "It lies on site 3 of O's 4 kinds (2 Ga and 2 Zn at a mean 2.03 Å in the crystal) and site 4 of O's 4 kinds (3 In and 1 Zn at a mean 2.12 Å in the crystal). +3 is never the stable charge. Its own record has further notes. Its +3 is a form that was reached from a neighbouring charge, 0.27 eV (9% of the gap) under the search's, and other members may have such a form uncounted. HSE06's and r²SCAN's rest on an extended curve."}, {"member": "(0/-1)", "note": "It lies on site 1 of O's 4 kinds (2 Ga and 2 Zn at a mean 1.99 Å in the crystal) and site 3 of O's 4 kinds (2 Ga and 2 Zn at a mean 2.03 Å in the crystal). 0 is never the stable charge. r²SCAN's rests on an extended curve.", "DD-r²SCAN": 1.1, "HISS": 1.21, "r²SCAN": 0.86}]}, {"quantity": "the classical barrier to capturing an electron, in eV, where the level is in the gap and the curves give one under 2.5", "methods_and_checks": ["DFT, in supercells of 120 to 224 sites, with the screened hybrid HSE06, r²SCAN with 1/ε∞ of exact exchange (DD-r²SCAN), the middle-range hybrid HISS and plain r²SCAN. Each has its own band edges and its own curves, along the line between the two charges' minima. A small v is a vacancy. These missed their lab check: half of 16 in HSE06 were 0.12 to 2.3 eV where the measured activation energy is under 0.09, so a high one doesn't show that the real capture is slow."], "members": [{"member": "(+3/+2)", "note": "It lies on site 3 of O's 4 kinds (2 Ga and 2 Zn at a mean 2.03 Å in the crystal) and site 4 of O's 4 kinds (3 In and 1 Zn at a mean 2.12 Å in the crystal). +3 is never the stable charge. Its own record has further notes. Its +3 is a form that was reached from a neighbouring charge, 0.27 eV (9% of the gap) under the search's, and other members may have such a form uncounted. HSE06's rests on an extended curve."}, {"member": "(0/-1)", "note": "It lies on site 1 of O's 4 kinds (2 Ga and 2 Zn at a mean 1.99 Å in the crystal) and site 3 of O's 4 kinds (2 Ga and 2 Zn at a mean 2.03 Å in the crystal). 0 is never the stable charge.", "DD-r²SCAN": 0.06, "HISS": 0.09}]}, {"quantity": "the classical barrier to capturing a hole, in eV, where the level is in the gap and the curves give one under 2.5", "methods_and_checks": ["DFT, in supercells of 120 to 224 sites, with the screened hybrid HSE06, r²SCAN with 1/ε∞ of exact exchange (DD-r²SCAN), the middle-range hybrid HISS and plain r²SCAN. Each has its own band edges and its own curves, along the line between the two charges' minima. A small v is a vacancy. These missed their lab check: half of 16 in HSE06 were 0.12 to 2.3 eV where the measured activation energy is under 0.09, so a high one doesn't show that the real capture is slow."], "members": [{"member": "(+3/+2)", "note": "It lies on site 3 of O's 4 kinds (2 Ga and 2 Zn at a mean 2.03 Å in the crystal) and site 4 of O's 4 kinds (3 In and 1 Zn at a mean 2.12 Å in the crystal). +3 is never the stable charge. Its own record has further notes. Its +3 is a form that was reached from a neighbouring charge, 0.27 eV (9% of the gap) under the search's, and other members may have such a form uncounted."}, {"member": "(0/-1)", "note": "It lies on site 1 of O's 4 kinds (2 Ga and 2 Zn at a mean 1.99 Å in the crystal) and site 3 of O's 4 kinds (2 Ga and 2 Zn at a mean 2.03 Å in the crystal). 0 is never the stable charge. HSE06's, DD-r²SCAN's and HISS's rest on an extended curve."}]}]}